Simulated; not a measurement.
{"formula": "Cu2Ag7", "space_group": "I4/mmm", "property": "optical response and colour of a metal", "method": {"name": "r²SCAN", "program": "dft", "known_error": "In our tests on 21 metals, its reflectance near 633 nm missed the measured one by 4 percentage points in the median, but by 19 to 28 in copper, TiN and AuAl₂, and in an earlier test by 38 in VN."}, "notes": ["The spectrum is that of independent particles, without local fields or spin–orbit coupling. The free electrons' damping isn't calculated, but taken as 0.1 eV. The transitions between bands are smeared by 0.1 eV, and their lifetimes, which would smooth peaks and dips, are left out.", "A reflectance is a flat surface's at normal incidence, and the colour is that of its mirror reflection in daylight. They and ε are means over polarisations. The film is free-standing and has that mean ε, and the sunlight is AM1.5G. The sphere is far smaller than the wavelength, and a value for a range is a mean over photon energy.", "r²SCAN puts the filled d bands of Cu and Ag too high, so any transitions from them begin too low, in a true metal by some tenths of an eV.", "The lowest plasmon is taken as the first energy at which ε₁ rises through zero with an ε₂ under 2, or under 5 if that zero is sharp.", "The remaining notes are on the crystal's structure and ground state.", "Another structure of this formula, one from OQMD in space group I4/mmm too but with its atoms arranged differently, lies 21 meV per atom below the crystal."], "structure": {"cell": {"a": 2.888, "c": 34.489}, "sites": [["Cu", "4e", 0, 0, 0.1101], ["Ag", "2a", 0, 0, 0], ["Ag", "4e", 0, 0, 0.2202], ["Ag", "4e", 0, 0, 0.3397], ["Ag", "4e", 0, 0, 0.4401]], "relaxed_in": "r²SCAN", "starting_structure": "a calculated one from the Open Quantum Materials Database"}, "values": {"unscreened_plasma_energy_of_free_electrons_eV": 8.75, "least_unscreened_plasma_energy_over_polarisations_eV": 8.43, "polarisation_of_plasmon_and_onset": "none, as they are those of the mean ε", "lowest_plasmon_eV": null, "interband_onset_eV": null, "reflectance_percent": {"450 nm": 62, "550 nm": 86, "633 nm": 95, "650 nm": 96}, "permittivity_at_633_nm": {"ε1": -15, "ε2": 1.6}, "interband_ε2": {"0.5 eV": 21, "0.75 eV": 10, "1 eV": 3.0, "1.25 eV": 1.4, "1.5 eV": 0.74, "2 eV": 0.66, "3 eV": 3.6, "5 eV": 4.0}, "plasmonic_quality_−ε1/ε2_at_633_nm": 9.8, "colour_CIELAB": {"L*": 94, "a*": 0, "b*": 18, "C*": 18}, "sunlight_absorbed_by_an_opaque_piece_percent": 12, "daylight_through_a_10_nm_film_percent": 58, "width_of_hyperbolic_range_eV": 0.0, "absorption_of_a_small_sphere_in_water_um2_per_um3": {"400 to 700 nm": 39, "700 to 1350 nm": 0.47}, "mean_interband_ε2_from_800_to_2500_nm": 6.2}, "ground_state": {"method": "r²SCAN", "program": "dft", "energy_above_hull_meV_per_atom": 57, "magnetic_order": "none"}, "notes_on_the_results": {"notes": ["The free electrons' plasma energy is 8.75 eV (8.9 across c and 8.4 along c). The mean ε₁ first rises through zero at 3.71 eV, but with an ε₂ of 4.0 that is too damped to count as a plasmon. With such a loss a zero counts only if its width is under a fifth of its energy, and this one's width is 1.86 eV. The mean ε has no plasmon up to 23 eV.", "Up to 8 eV, the mean ε₂ of the transitions between bands has a local peak of 5.7 at 4.1 eV. It is already over 1 at 0.3 eV, the lowest energy that is looked at, so no onset is given. But it falls under 1 higher up. Counting only energies below 5 eV, it stays there longest from 1.37 eV, and that stretch ends at 2.08 eV.", "Between 0.5 and 5 eV, a small sphere of it in water absorbs with its most prominent peak at 3.24 eV, where its cross-section for each volume is 99 μm² per μm³ and ε is −2.8 + 3.1i. The sphere's plasmon needs ε₁ near −3.5 and a small ε₂.", "From 3.84 eV to 4.00 eV, ε₁ is negative for one polarisation and positive for another, and that is the widest of several such stretches. But to count as hyperbolic it has to be larger in size than ε₂ in both, and no such range is 0.05 eV wide. Within that stretch it comes nearest at 3.93 eV, where ε is 0.28 + 5.2i across c and −0.27 + 5.6i along c."]}, "run_times": {"this_property": ["r²SCAN single point with independent-particle optics (9 atoms, 484 k-points, 242-point k-mesh for the optics, 134 bands, k·p interpolation between the k-points): 2.2 min on 4 vCPUs (Intel Xeon)."]}}